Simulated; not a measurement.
{"material": "amorphous B₄₇Si₃₁Ge₂₂ oxide", "family": "silicate glasses and oxynitrides", "design": {"base": "B", "second": "Ge", "second_percent": 22, "third": "Si", "third_percent": 31, "fourth": null, "fourth_percent": 0, "nitrogen": 0}, "nominal_atomic_percent": {"B": 17.0, "Ge": 7.96, "O": 63.83, "Si": 11.21}, "method": "One cell of this glass, which learned potentials quenched from the melt and DFT then relaxed. One cell's values scatter about the glass's. Springs kept the hot anions from pairing. So fast a quench leaves more disorder than a real glass has, and the composition may really crystallise or unmix. VASP then calculated the cells in r²SCAN+rVV10 at one k-point, without spin. A cell counts as relaxed if no force is over 0.15 eV/Å. A learned potential proposes how the ions follow a strain or a field, and directions in which it slides are pinned. That can leave one cell's modulus a fifth too high. The moduli are Voigt's averages, an upper bound. Neighbours are counted within 1.32 times the cation's usual distance to its three nearest anions, and their means are over the cations. The mean bond length averages each kind of bond's median. The formation energy is from the elements' crystals and molecules, whose runs had their own cutoff and k-meshes, with no correction. The electrons' responses are plain r²SCAN's. The spectrum is of independent electrons on a finer mesh, with the empty bands raised by HSE06's shift. Tauc's line is fitted where α is 30,000 to 200,000 per cm, and no gap is given where it ends well below the cells' lowest transitions. The index is at 633 nm, from ε∞ in a finite field, with that spectrum's dispersion.", "check_against_measurements": {"summary": "Against measurements on dense films and bulk glasses of oxides and oxynitrides, this method's mean error, and its root-mean-square error in a change, were: density 1% low and 5% (45 cases); Young's modulus 18% low and 21% (29 cases); index 1% high and 3% (34 cases); dielectric constant κ 3% low and 37% (76 cases); Tauc gap 13% low and 23% (31 cases, and 1 with no value). Over amorphous materials of all sorts, they were 1% high and 2% for 50 bond lengths, and 1% high and 13% for 53 coordination numbers. No formation energy or thermal conductivity was compared.", "properties": {"density": {"bar": "met", "least_change_taken_as_resolved": "12%"}, "Young's modulus": {"bar": "missed, with an error in a change of 21% (23% among films), against a bar of 11% and 64% for predicting no change", "least_change_taken_as_resolved": "26%"}, "refractive index": {"bar": "missed, with an error in a change of 4.1% among films, against a bar of 3.5% and 19% for predicting no change", "least_change_taken_as_resolved": "7%"}, "dielectric constant κ": {"bar": "missed, with an error in a change of 37% (45% among films), against a bar of 15% and 90% for predicting no change", "least_change_taken_as_resolved": "57%"}, "Tauc gap": {"bar": "missed, with an error in a change of 23%, against a bar of 9% and 39% for predicting no change", "least_change_taken_as_resolved": "26%"}, "mean bond length": {"bar": "missed, with an error in a change of 2.7% among films, against a bar of 2% and 22% for predicting no change", "least_change_taken_as_resolved": "4%"}, "mean coordination number": {"bar": "missed, with an error in a change of 13% (15% among films), against a bar of 10% and 69% for predicting no change", "least_change_taken_as_resolved": "17%"}}}, "atoms_in_the_cell": {"B": 18, "Ge": 7, "O": 65, "Si": 12}, "density_g_per_cm3": 2.378, "youngs_modulus_gpa": 42.675, "mean_coordination": 3.514, "mean_bond_length_angstrom": 1.543, "formation_energy_ev_per_atom": -2.501, "bulk_modulus_gpa": 24.244, "shear_modulus_gpa": 17.684, "failures": [], "structure_from_the_learned_potential": {"cubic_cell_side_angstrom": 11.366, "positions_angstrom": {"B": [[4.236, 10.583, 2.03], [1.898, 6.981, 5.659], [2.268, 2.828, 0.133], [0.075, 11.27, 7.356], [2.694, 3.343, 7.446], [0.3, 0.255, 11.012], [10.375, 3.923, 2.311], [0.259, 2.936, 1.468], [10.986, 1.599, 9.173], [2.403, 4.883, 1.428], [7.285, 1.424, 2.944], [6.596, 4.319, 9.726], [0.381, 6.725, 10.059], [2.758, 0.68, 10.4], [2.134, 2.305, 5.411], [0.406, 7.74, 3.848], [5.541, 5.171, 0.319], [3.009, 3.999, 3.821]], "Ge": [[4.612, 7.218, 5.261], [5.296, 5.326, 3.124], [6.355, 0.829, 5.652], [6.864, 6.942, 7.347], [1.475, 10.409, 1.75], [10.726, 7.573, 6.182], [8.125, 4.144, 3.861]], "O": [[7.925, 10.122, 0.261], [7.045, 0.663, 4.055], [10.682, 2.546, 2.418], [4.021, 3.631, 7.604], [0.948, 6.971, 6.629], [7.511, 2.764, 3.019], [5.587, 4.246, 10.664], [0.091, 7.485, 2.559], [4.829, 8.913, 5.543], [1.736, 4.156, 7.966], [7.241, 8.601, 6.964], [1.81, 8.793, 1.172], [5.002, 4.777, 1.5], [5.623, 10.233, 8.482], [1.846, 1.253, 4.603], [4.702, 6.916, 3.539], [0.167, 11.146, 5.989], [8.178, 5.814, 7.468], [9.821, 6.219, 5.566], [2.282, 6.235, 1.424], [4.343, 4.197, 4.07], [7.66, 5.157, 10.01], [10.173, 9.313, 10.15], [5.843, 6.318, 6.1], [10.086, 8.316, 7.619], [0.108, 11.081, 0.882], [11.242, 2.92, 9.384], [7.35, 11.221, 6.707], [6.516, 3.684, 8.533], [2.995, 2.02, 10.681], [6.962, 5.395, 3.59], [6.14, 6.99, 8.939], [1.606, 7.248, 4.338], [0.397, 10.216, 8.165], [10.43, 4.375, 7.37], [0.729, 7.81, 9.286], [8.11, 10.08, 8.97], [9.512, 4.698, 2.95], [4.748, 0.178, 5.526], [0.91, 10.502, 3.405], [3.085, 11.117, 1.476], [0.21, 6.902, 0.028], [2.311, 2.187, 6.759], [10.668, 0.843, 10.289], [8.56, 3.936, 5.534], [8.117, 7.802, 10.484], [6.045, 6.443, 0.177], [6.25, 0.448, 10.612], [5.187, 1.428, 8.434], [5.394, 10.462, 1.316], [2.541, 10.18, 5.411], [10.916, 8.437, 4.674], [3.159, 6.659, 6.027], [11.042, 1.101, 7.893], [2.536, 4.159, 0.26], [0.129, 5.512, 9.504], [11.292, 4.294, 1.322], [6.106, 2.458, 6.243], [3.738, 11.241, 9.938], [2.249, 3.552, 4.863], [7.277, 0.869, 1.698], [1.527, 0.131, 10.421], [1.233, 2.247, 0.859], [4.207, 10.161, 3.325], [2.413, 4.203, 2.624]], "Si": [[7.059, 10.007, 7.749], [1.321, 11.099, 4.854], [6.712, 11.144, 0.651], [5.426, 2.822, 7.691], [7.039, 6.65, 10.26], [9.235, 5.047, 6.518], [4.086, 10.203, 4.932], [0.211, 4.256, 8.513], [8.565, 9.361, 10.344], [5.219, 0.152, 9.395], [1.102, 7.341, 1.289], [11.042, 8.936, 8.822]]}}, "structure_relaxed_by_dft": {"cubic_cell_side_angstrom": 11.324, "positions_angstrom": {"B": [[4.17, 10.541, 2.042], [1.815, 6.883, 5.645], [2.351, 2.864, 0.154], [0.003, 0.002, 7.295], [2.739, 3.365, 7.425], [0.233, 0.342, 10.961], [10.39, 3.979, 2.29], [0.35, 2.985, 1.506], [10.894, 1.677, 9.128], [2.448, 4.978, 1.402], [7.275, 1.403, 2.894], [6.684, 4.186, 9.719], [0.39, 6.786, 9.986], [2.722, 0.716, 10.34], [2.112, 2.331, 5.379], [0.388, 7.749, 3.82], [5.656, 5.016, 0.394], [2.97, 4.023, 3.823]], "Ge": [[4.521, 7.101, 5.296], [5.303, 5.213, 3.19], [6.328, 0.769, 5.598], [6.813, 6.832, 7.361], [1.437, 10.467, 1.735], [10.611, 7.57, 6.14], [8.157, 4.093, 3.845]], "O": [[7.849, 10.021, 0.271], [7.021, 0.638, 4.002], [10.733, 2.612, 2.468], [4.073, 3.625, 7.584], [0.841, 6.883, 6.595], [7.544, 2.739, 2.968], [5.712, 4.088, 10.696], [0.104, 7.527, 2.517], [4.707, 8.806, 5.556], [1.793, 4.182, 7.953], [7.164, 8.482, 6.914], [1.796, 8.87, 1.125], [5.079, 4.633, 1.564], [5.534, 10.123, 8.413], [1.863, 1.262, 4.577], [4.654, 6.792, 3.573], [0.094, 11.205, 5.929], [8.126, 5.699, 7.437], [9.686, 6.23, 5.519], [2.31, 6.325, 1.313], [4.318, 4.076, 4.104], [7.747, 5.044, 9.974], [10.136, 9.361, 10.1], [5.714, 6.194, 6.187], [10.007, 8.354, 7.574], [0.057, 11.138, 0.883], [11.232, 2.975, 9.355], [7.3, 11.1, 6.66], [6.563, 3.563, 8.521], [3.025, 2.044, 10.625], [6.951, 5.327, 3.712], [6.184, 6.9, 8.995], [1.567, 7.222, 4.328], [0.356, 10.273, 8.095], [10.462, 4.413, 7.316], [0.727, 7.869, 9.198], [8.008, 9.94, 8.942], [9.483, 4.737, 2.892], [4.72, 0.12, 5.459], [0.855, 10.502, 3.383], [3.056, 11.174, 1.499], [0.195, 6.986, 11.315], [2.342, 2.222, 6.719], [10.553, 0.92, 10.239], [8.651, 3.836, 5.495], [8.207, 7.694, 10.484], [6.176, 6.284, 0.26], [6.177, 0.373, 10.545], [5.144, 1.358, 8.35], [5.344, 10.422, 1.353], [2.459, 10.141, 5.412], [10.845, 8.444, 4.644], [3.06, 6.506, 6.024], [10.909, 1.188, 7.841], [2.63, 4.191, 0.277], [0.173, 5.563, 9.453], [11.311, 4.334, 1.293], [6.112, 2.405, 6.195], [3.661, 11.183, 9.88], [2.136, 3.576, 4.806], [7.24, 0.867, 1.639], [1.461, 0.237, 10.367], [1.34, 2.29, 0.93], [4.077, 10.024, 3.304], [2.435, 4.388, 2.638]], "Si": [[6.981, 9.888, 7.701], [1.274, 11.092, 4.83], [6.651, 11.069, 0.641], [5.448, 2.763, 7.653], [7.131, 6.531, 10.278], [9.222, 5.003, 6.478], [4.002, 10.106, 4.914], [0.263, 4.302, 8.475], [8.53, 9.284, 10.322], [5.147, 0.091, 9.325], [1.107, 7.408, 1.24], [10.985, 8.987, 8.757]]}}, "run_times": ["melt and quench on the learned potential PET-MAD-S 1.6 (with VASP's single points, to correct its pressure), 6 runs (97 to 102 atoms): 6,222 to 14,316 s each on 4 vCPUs (AMD EPYC, Intel Xeon).", "r²SCAN+rVV10 relaxation in VASP, 6 runs (97 to 102 atoms): 396 to 1,467 s each on 16 vCPUs (AMD EPYC, Intel Xeon).", "r²SCAN response to a field in VASP, 4 runs (97 to 102 atoms): 869 to 2,506 s each on 16 vCPUs (AMD EPYC, Intel Xeon).", "r²SCAN response to a field in VASP (again, by damped steps, as the Born charges had missed their sum rule) (97 atoms): 1,214 s on 16 vCPUs (Intel Xeon).", "r²SCAN+rVV10 force constants in VASP, 4 runs (97 to 102 atoms): 873 to 1,957 s each on 16 vCPUs (AMD EPYC, Intel Xeon).", "r²SCAN+rVV10 elastic constants in VASP, 6 runs (97 to 102 atoms): 2,163 to 4,188 s each on 16 vCPUs (AMD EPYC).", "HSE06 levels in VASP, 4 runs (97 to 102 atoms): 144 to 227 s each on 16 vCPUs (AMD EPYC, Intel Xeon).", "r²SCAN optical spectrum in VASP, 4 runs (97 to 102 atoms): 573 to 974 s each on 16 vCPUs (AMD EPYC, Intel Xeon)."]}